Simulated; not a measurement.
{"formula": "Sb4Se3", "space_group": "R-3m", "property": "relaxed structure and formation energy", "method": {"name": "r²SCAN+rVV10", "program": "dft", "known_error": "On layered crystals in our tests, it missed measured formation enthalpies by 0.08 eV per atom and volumes by 1.9% on average. Its competing phases and elements may have used one too. Put on one zero, their energies agreed within 0.13 meV per atom in nine of ten, but about one magnetic run in fifty ended in another state."}, "notes": ["The values with spin–orbit coupling rest on a further run, with no atom moved. All the others leave it out.", "The hull is built from a list of measured and predicted phases of these elements, in the same method. Most of those were relaxed by a learned potential and then loosely by DFT, which in a few left the potential's cell as it was.", "The states at the Fermi level are averaged over about 0.1 eV.", "A label such as Sb1 counts that element's sites, in the structure's order.", "The formation energy is relative to rhombohedral Sb and trigonal Se."], "values": {"formation_energy_eV_per_atom": -0.184, "energy_above_hull_meV_per_atom": 22, "cohesive_energy_eV_per_atom": 2.94, "band_gap_eV": 0.0, "states_at_fermi_level_per_eV_per_atom": 0.07, "unenhanced_sommerfeld_coefficient_mJ_per_K2_per_mol_of_atoms": 0.16, "density_g_per_cm3": 6.04, "volume_Å3_per_atom": 28.45, "magnetic_order": "none", "formation_energy_with_spin_orbit_eV_per_atom": -0.178, "band_gap_with_spin_orbit_eV": 0.0, "states_at_fermi_level_with_spin_orbit_per_eV_per_atom": 0.07, "dimensions_of_bonding": 2, "is_polar": false, "nearest_neighbours_Å": {"Sb–Se": 2.8, "Sb–Sb": 2.86}, "neighbours": {"Sb1 and Sb3": "3 Sb at 2.86 Å [trigonal pyramid]", "Sb2 and Sb4": "6 Se at 2.80 to 3.01 Å [SbSe₆ octahedron, angles 86 to 95°]", "Se1": "6 Sb (3 at 2.98 and 3 at 3.01 Å)", "Se2 and Se3": "3 Sb at 2.80 to 2.82 Å"}, "lowest_mixture_of_other_formulas": [{"formula": "Sb2Se3", "space_group": "Pnma", "share_of_atoms": 0.714, "formation_energy_eV_per_atom": -0.289, "structure_is_from": "the Materials Project"}, {"formula": "Sb", "share_of_atoms": 0.286}], "energy_above_that_mixture_meV_per_atom": 22}, "structure": {"cell": {"a": 4.12, "c": 81.28}, "sites": [["Sb", "6c", 0, 0, 0.0352], ["Sb", "6c", 0, 0, 0.2469], ["Sb", "6c", 0, 0, 0.3177], ["Sb", "6c", 0, 0, 0.4647], ["Se", "6c", 0, 0, 0.1086], ["Se", "6c", 0, 0, 0.1837], ["Se", "6c", 0, 0, 0.4011]], "relaxed_in": "r²SCAN+rVV10", "before_relaxation": {"source": "a calculated one, made by putting other elements into a structure from the Materials Project or the Crystallography Open Database and relaxing it with the learned potential PET-OMat", "space_group": "R-3m", "cell": {"a": 4.156, "c": 85.415}, "sites": [["Sb", "6c", 0, 0, 0.0339], ["Sb", "6c", 0, 0, 0.2468], ["Sb", "6c", 0, 0, 0.3183], ["Sb", "6c", 0, 0, 0.4631], ["Se", "6c", 0, 0, 0.1078], ["Se", "6c", 0, 0, 0.186], ["Se", "6c", 0, 0, 0.4019]]}}, "notes_on_the_results": {"notes": ["DFT reaches this structure both by itself and after a learned potential has taken the relaxation's first steps. No distortion of lower symmetry was looked for, except any that an order of spins or orbitals brings, so the crystal may be unstable against one.", "Through their 6 Se, Sb2 and Sb4 each share edges with 9 Sb, and corners with 3 Sb (Sb–Se–Sb 179°).", "The strongest bonds, judged by their lengths, form layers, and the shortest contact between those is Sb–Sb at 3.48 Å.", "No moments survive from a start with parallel spins.", "It has no gap, as the valence and conduction bands overlap, by at least 0.38 eV.", "With spin–orbit coupling it has no gap, as the valence and conduction bands overlap by at least 0.38 eV. Without it there is none, as they overlap by at least 0.38 eV. The two overlaps come from different k-points, so a change in them needn't all be the coupling's."]}, "run_times": {"relaxation_and_ground_state": ["The learned potential PET-MAD, first guess at the structure, which DFT may not use (14 atoms): 15 s on 4 vCPUs (AMD EPYC).", "r²SCAN+rVV10 single point, 4 runs (14 atoms): from 8 s (100 k-points, light settings) to 20 s (49 k-points, spin-polarised) on 4 vCPUs, summing to 57 s.", "r²SCAN+rVV10 relaxation, 2 runs (14 atoms): 23 s (49 k-points, 7 steps) and 38 s (100 k-points, 10 steps) on 4 vCPUs.", "r²SCAN+rVV10 relaxation (14 atoms, 289 k-points, 5 steps): 12 s on 16 vCPUs (AMD EPYC).", "r²SCAN+rVV10 single point with band energies, 4 runs (14 atoms, 169 k-points): from 13 s (bands at 8 k-points) to 3.9 min (bands at 267 k-points) on 4 vCPUs (Intel Xeon), summing to 4.9 min.", "r²SCAN+rVV10 single point with density of states (14 atoms, 49 k-points, 392-point k-mesh for the density of states): 20 s on 4 vCPUs (Intel Xeon 6975P-C).", "r²SCAN+rVV10+SOC single point with density of states (14 atoms, 49 k-points, 392-point k-mesh for the density of states): 4 s on one H100 GPU.", "r²SCAN+rVV10+SOC single point with band energies (14 atoms, 49 k-points, bands at 8 k-points): 57 s on 4 vCPUs (Intel Xeon Platinum 8488C).", "Together these used 37 vCPU-minutes and 4 s of an H100."]}}